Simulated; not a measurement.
{"material": "amorphous Sb₂₈Se₇₂", "family": "infrared chalcogenide glasses", "design": {"base": "Se", "second": "Sb", "second_percent": 28, "third": null, "third_percent": 0, "fourth": null, "fourth_percent": 0}, "nominal_atomic_percent": {"Sb": 28.0, "Se": 72.0}, "method": "One cell of this glass. A learned potential (a NEP) made a melt of about 100 atoms at 1400 K. The DFT code then cooled it on r²SCAN+rVV10's own forces, from 1200 to 300 K at 14 K/ps under 0.3 GPa, at Γ, with large-core PAW datasets, a cutoff of 300 eV, a smearing of 0.15 eV, steps of 10 fs and a loose convergence of the electrons. It then relaxed the atoms and the volume at 0 K, with its usual datasets. One cell's values scatter about the glass's. The load was chosen to bring six trial glasses near their measured densities when a learned potential cooled them. So fast a quench leaves more disorder than a real glass has, and the composition may really crystallise or unmix. The DFT code calculated the cells in r²SCAN+rVV10 at Γ, without spin. A cell counts as relaxed if no force is over 0.15 eV/Å. A learned potential proposes how the ions follow a strain or a field, and directions in which it slides are pinned. That can leave one cell's modulus a fifth too high. The moduli are Voigt's averages, an upper bound. Neighbours are counted within 0.4 Å of the sum of their covalent radii but not across four-membered rings, and their means are over the atoms. The mean bond length averages each kind of bond's median. The formation energy is from the elements' crystals, in the same build and at the same cutoff but on their own k-meshes, with no correction. The electrons' responses are plain r²SCAN's. ε∞ and the Born charges are by perturbation theory, on a shifted 2×2×2 mesh. The spectrum is the DFT code's, of independent electrons on a 2×2×2 mesh, with the empty bands raised by HSE06's shift. Tauc's line is fitted where α is 100,000 to 400,000 per cm. The index is at 1550 nm, from that spectrum alone. The index leaves out the defects' absorption, below the Tauc gap or under 0.25 eV in r²SCAN. From that cut up to the foot of the range of Tauc's fit, or to 0.2 eV above the cut if that is higher, ε₂ is capped by a curve of Tauc's form, (1 − cut/E)², which is scaled to meet the spectrum there, so that ε₂ falls to zero with no step. That shape is a choice. The cut, and the share of ε₂ that the cap keeps, are the whole glass's. A nearly gapless cell's index can be a fifth from the others'. In plain r²SCAN this cell's gap is 1.06 eV at Γ, but 0.93 eV on the spectrum's mesh, so a gap at Γ overstates its band gap.", "check_against_measurements": "None of these values has been checked against measurements.", "atoms_in_the_cell": {"Sb": 28, "Se": 72}, "density_g_per_cm3": 4.983, "youngs_modulus_gpa": null, "mean_coordination": 2.38, "mean_bond_length_angstrom": 2.573, "formation_energy_ev_per_atom": -0.103, "static_dielectric_constant": 19.462, "refractive_index": 3.137, "tauc_gap_ev": 1.301, "bulk_modulus_gpa": null, "shear_modulus_gpa": null, "electronic_dielectric_constant": 9.967, "hse06_gap_between_levels_at_gamma_ev": 1.464, "failures": [], "structure_relaxed_by_dft": {"cubic_cell_side_angstrom": 14.472, "positions_angstrom": {"Sb": [[12.969, 1.631, 3.965], [13.573, 9.484, 7.854], [3.689, 3.137, 1.86], [9.086, 10.108, 8.806], [11.523, 3.344, 11.144], [0.44, 4.142, 0.651], [11.885, 9.232, 3.621], [8.672, 13.861, 10.61], [7.938, 8.531, 2.199], [8.82, 5.935, 12.131], [5.506, 10.597, 10.524], [8.973, 13.349, 6.427], [5.65, 10.064, 14.451], [6.745, 5.529, 5.901], [13.174, 8.121, 11.456], [2.756, 1.959, 12.812], [1.51, 11.529, 5.867], [5.166, 13.755, 14.429], [0.172, 1.748, 8.113], [1.075, 7.456, 4.665], [12.209, 14.28, 11.292], [11.063, 11.546, 0.291], [10.85, 3.205, 7.053], [4.655, 8.349, 5.192], [7.632, 13.34, 2.798], [4.78, 14.157, 7.19], [11.519, 6.515, 0.463], [0.138, 12.317, 1.245]], "Se": [[6.874, 6.013, 1.67], [6.241, 5.819, 12.412], [7.252, 1.43, 6.589], [3.228, 4.306, 14.035], [3.096, 13.069, 4.352], [1.17, 9.934, 3.825], [13.255, 10.14, 0.681], [0.232, 2.362, 12.178], [6.476, 2.868, 0.076], [12.456, 5.538, 12.363], [10.061, 13.903, 3.777], [3.808, 13.345, 12.207], [13.459, 1.196, 14.028], [10.146, 0.1, 12.77], [3.852, 7.469, 0.868], [6.59, 1.216, 3.472], [12.461, 13.681, 1.493], [3.916, 9.236, 8.948], [5.684, 6.013, 10.114], [2.227, 11.691, 12.682], [8.964, 3.483, 11.305], [2.574, 4.141, 10.309], [6.345, 1.158, 12.916], [7.197, 12.074, 5.011], [2.499, 0.978, 0.787], [10.591, 8.89, 13.707], [1.525, 4.221, 2.973], [13.195, 6.871, 3.848], [12.002, 4.567, 8.937], [4.248, 9.264, 12.415], [0.813, 7.648, 7.233], [9.823, 11.261, 11.135], [11.589, 2.563, 0.069], [4.866, 3.84, 9.7], [7.244, 8.064, 5.346], [12.387, 4.024, 1.823], [5.325, 0.51, 9.595], [8.281, 5.546, 7.988], [3.541, 11.403, 1.042], [4.597, 11.645, 3.225], [0.369, 6.648, 14.284], [9.87, 5.477, 6.196], [1.298, 4.13, 8.372], [8.276, 8.623, 14.0], [4.714, 6.116, 2.674], [10.164, 7.303, 2.87], [10.96, 11.439, 6.783], [13.064, 3.561, 5.711], [10.334, 1.793, 3.972], [0.538, 9.898, 10.117], [13.753, 12.357, 4.666], [1.125, 7.678, 10.676], [4.316, 10.369, 6.934], [4.341, 6.307, 6.732], [7.015, 12.061, 13.548], [7.472, 12.137, 8.428], [7.323, 1.673, 8.94], [3.656, 1.872, 6.28], [1.552, 0.275, 9.817], [10.708, 14.444, 9.117], [9.315, 5.175, 0.132], [0.322, 13.036, 13.182], [1.624, 7.999, 1.272], [11.867, 8.062, 9.207], [10.727, 9.199, 6.009], [9.733, 10.983, 2.471], [7.951, 2.192, 1.776], [7.438, 8.888, 10.485], [12.895, 14.212, 5.845], [2.676, 13.112, 8.518], [1.476, 1.049, 5.943], [12.127, 11.62, 11.342]]}}, "notes_on_the_results": {"why_null": "Values of youngs_modulus_gpa, bulk_modulus_gpa and shear_modulus_gpa that aren't known to be sound are left out."}, "run_times": ["melt and quench on a learned NEP in LAMMPS, and an anneal on PET-MAD-S 1.6, of which only 4 hot melts are used here, 6 runs (100 atoms): 668 to 1,206 s each on 4 vCPUs (AMD EPYC, Intel Xeon).", "r²SCAN+rVV10 dynamics in the DFT code, for one of a quench's four stages, 16 runs (100 atoms): 181 to 287 s each on one H100.", "r²SCAN+rVV10 relaxation, 4 runs (100 atoms): 146 to 350 s each on 8 vCPUs (AMD EPYC).", "r²SCAN optical spectrum and HSE06 levels in the DFT code, 4 runs (100 atoms): 142 to 387 s each on 16 vCPUs (AMD EPYC, Intel Xeon).", "r²SCAN+rVV10 elastic constants in the DFT code, with the ions' moves proposed by the learned potential PET-MAD-S 1.6, 4 runs (100 atoms): 186 to 434 s each on 16 vCPUs (AMD EPYC).", "r²SCAN response to a field in the DFT code, 4 runs (100 atoms): 22 to 25 s each on one H100.", "r²SCAN+rVV10 force constants in the DFT code, along moves proposed by the learned potential PET-MAD-S 1.6, 4 runs (100 atoms): 151 to 171 s each on 16 vCPUs (AMD EPYC)."]}